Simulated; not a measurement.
{"formula": "Zn8Se7S", "space_group": "F-43m", "property": "point defect", "of": {"defect": "Se on S's site"}, "method": {"name": "DD-RSH-CAM supercell at one k-point, with the atoms relaxed from where r²SCAN left them after a search in PBEsol, and corrected for its size, with r²SCAN's changes of energy in a larger supercell of 128 atoms", "program": "VASP 6.6.1, with our DFT code for the band gap and the permittivities, and pydefect 0.10.1 for the correction", "known_error": "This sort of defect wasn't checked systematically, but donors' levels deeper than 0.1 eV were 0.4 eV from measured ones on average, and anion vacancies' 0.2 eV; those tests had no larger supercell and no relaxation in the hybrid."}, "notes": ["An electron that might trap itself beside it wasn't sought. Only the nearest neighbours are listed, so longer bonds may be left out.", "The remaining notes are on the crystal's structure and ground state.", "The gap in r²SCAN is typically 20 to 30% too narrow, by our tests."], "structure": {"cell": {"a": 11.264}, "sites": [["Zn", "16e", 0.1252, 0.1252, 0.1252], ["Zn", "16e", 0.6216, 0.6216, 0.6216], ["Se", "4a", 0, 0, 0], ["Se", "24g", 0.5006, 0.25, 0.25], ["S", "4b", 0.5, 0.5, 0.5]], "relaxed_in": "r²SCAN", "starting_structure": "an ordered model of a disordered alloy, made by putting other elements into a structure from the Materials Project or the Crystallography Open Database and relaxing it with the learned potential PET-OMat"}, "values": {"host_band_gap_eV": 3.05, "stable_charges": [0], "transition_levels": []}, "ground_state": {"method": "r²SCAN", "program": "our DFT code", "energy_above_hull_meV_per_atom": 5, "magnetic_order": "none"}, "notes_on_the_results": {"notes": ["Charges from +2 to −2 were calculated, in a supercell of 64 atoms whose images lie 11.3 Å apart. There, at one mean-value k-point, away from Γ, VASP relaxed 13 defect structures with PBEsol, and then, with r²SCAN, the best at each charge that the defect held. A relaxation stops, often at its first step in the second functional, once it is predicted to gain under 4 meV more in the first or 8 meV in the second, and that gain is counted. One that runs out of steps may have up to 50 meV left. The size correction (after Kumagai and Oba) uses a static permittivity of 9.4.", "VASP then relaxed the perfect cell and one of the defect's structures in DD-RSH-CAM, on the same lattice. The perfect cell's atoms moved by up to 0.02 Å, which gained 0.04 eV, and the defect's structures were given the same moves beforehand. The valence-band top is the perfect cell's highest level, moved by r²SCAN's step from its k-point to the true top. The gap of 3.05 eV is DD-RSH-CAM's by our DFT code on r²SCAN's structure, less the 0.05 eV by which relaxing narrowed it at the cell's k-point. DD-RSH-CAM's share of exact exchange falls from 100% at short range to 16% at long range, which is the inverse of the crystal's electronic permittivity, and is half way between at 0.4 Å.", "With r²SCAN, VASP also relaxed the states that are stable or nearly so in a larger supercell, of 128 atoms whose images lie 15.9 Å apart, and corrected them likewise. That changed their energies by 0.00 eV at 0. DD-RSH-CAM wasn't run in that cell, and its energies at those charges are given the same changes.", "The defect is neutral at every Fermi level, with no level found in the gap. No positive state was found to be stable in the gap. No negative state was found to be stable in the gap.", "Counting from the valence-band top, the study from r²SCAN's energies, in HSE06's gap of 2.5 eV, has no level in the gap.", "At a charge of 0, it has 4 Zn at 2.48 Å, where S had 4 Zn at 2.35 Å.", "The defect's own relaxation in DD-RSH-CAM gained 0.02 eV at 0."]}, "run_times": {"this_property": ["Our DFT code, r²SCAN DFPT permittivity and Born charges with their ground state (16 atoms, 4×4×4 k-mesh, further k-points of its own for the field's response): 32 s on 16 vCPUs (AMD EPYC).", "Our DFT code, RPA@r²SCAN dielectric matrix at one q-point with its ground state (16 atoms, 1 k-point, 1,490 empty bands, 150 eV screening cutoff): 21 s on 16 vCPUs (AMD EPYC).", "Our DFT code, DD-RSH-CAM single point (16 atoms, 3×3×3 k-mesh): 41 s on 16 vCPUs (AMD EPYC).", "Our DFT code, DD-RSH-CAM's screened stand-in single point with band energies (16 atoms, 3×3×3 k-mesh, bands at 1 k-point): 57 s on 16 vCPUs (AMD EPYC).", "Our DFT code, r²SCAN single point (16 atoms, 3×3×3 k-mesh): 11 s on 4 vCPUs (AMD EPYC).", "Our DFT code, HSE06 single point with band energies (16 atoms, 3×3×3 k-mesh, bands at 1 k-point): 40 s on 16 vCPUs (AMD EPYC).", "Our DFT code, r²SCAN single point with band energies (16 atoms, 4×4×4 k-mesh, bands at 4 k-points): 17 s on 4 vCPUs (AMD EPYC).", "Our DFT code, r²SCAN DFPT Γ-point phonons, permittivity and Born charges with their ground state (16 atoms, 4×4×4 k-mesh, further k-points of its own for the field's response): 63 s on 16 vCPUs (AMD EPYC).", "pydefect, finite-size charge corrections, 12 runs: 1 to 3 s each on 4 vCPUs, summing to 25 s.", "Its runs, timed or not, include those on the perfect crystal, and the semilocal search for the defect's structures."]}}